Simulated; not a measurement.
{"formula": "La2RhPdGe4", "space_group": "Amm2", "property": "electric field gradients and quadrupole couplings", "method": {"name": "r²SCAN", "program": "our DFT code", "known_error": "In our tests on 74 crystals, 83 quadrupole couplings of various elements lay typically 10% from the measured ones, and within 25% four times in five, though small ones can be far off."}, "notes": ["The gradients are for atoms at rest. Vzz is the tensor's principal value of largest size. A coupling is the size of eQVzz/h, for the isotope's tabulated quadrupole moment Q (Stone, IAEA, INDC(NDS)-0833, 2021). A site's number counts its element's sites in the structure's order.", "The gradient at Pd is what is left of large parts that cancel. In our repeats of gradients over 0.3 × 10²¹ V/m² that passed our other checks, our DFT code's and VASP's sizes differed by over a quarter at 3 of 36 sites of Pd and 12 of 55 of Pt."], "caution": "Some of these results are doubtful; see the notes after them.", "structure": {"cell": {"a": 4.388, "b": 4.398, "c": 17.321}, "sites": [["La", "2a", 0, 0, 0], ["La", "2b", 0.5, 0, 0.2164], ["Rh", "2a", 0, 0, 0.7902], ["Pd", "2b", 0.5, 0, 0.4296], ["Ge", "2a", 0, 0, 0.3578], ["Ge", "2a", 0, 0, 0.6501], ["Ge", "2b", 0.5, 0, 0.5721], ["Ge", "2b", 0.5, 0, 0.8566]], "relaxed_in": "r²SCAN", "starting_structure": "a calculated one from the Open Quantum Materials Database"}, "values": {"sites": {"La1": {"Vzz_1e21_V_per_m2": 2.02, "asymmetry": 0.34, "Vzz_axis": "along c (towards a neighbouring Rh)", "isotope": "139La", "quadrupole_coupling_size_MHz": 10.1, "highest_NQR_line_MHz": 2.13}, "La2": {"Vzz_1e21_V_per_m2": 4.15, "asymmetry": 0.13, "Vzz_axis": "along c", "isotope": "139La", "quadrupole_coupling_size_MHz": 20.7, "highest_NQR_line_MHz": 4.42}, "Rh": {"Vzz_1e21_V_per_m2": -2.13, "asymmetry": 0.85}, "Pd": {"Vzz_1e21_V_per_m2": -3.06, "asymmetry": 0.69, "isotope": "105Pd", "quadrupole_coupling_size_MHz": 48.9, "highest_NQR_line_MHz": 13.6}, "Ge1": {"Vzz_1e21_V_per_m2": -8.34, "asymmetry": 0.8, "isotope": "73Ge", "quadrupole_coupling_size_MHz": 39.5, "highest_NQR_line_MHz": 6.23}, "Ge2": {"Vzz_1e21_V_per_m2": 9.32, "asymmetry": 0.16, "isotope": "73Ge", "quadrupole_coupling_size_MHz": 44.1, "highest_NQR_line_MHz": 7.34}, "Ge3": {"Vzz_1e21_V_per_m2": 10.1, "asymmetry": 0.08, "isotope": "73Ge", "quadrupole_coupling_size_MHz": 48.0, "highest_NQR_line_MHz": 8.0}, "Ge4": {"Vzz_1e21_V_per_m2": 9.26, "asymmetry": 0.73, "isotope": "73Ge", "quadrupole_coupling_size_MHz": 43.9, "highest_NQR_line_MHz": 6.99}}}, "ground_state": {"method": "r²SCAN", "program": "our DFT code", "energy_above_hull_meV_per_atom": 3, "magnetic_order": "none"}, "notes_on_the_results": {"notes": ["At Rh, Pd, Ge1, Ge2, Ge3 and Ge4, a coarser mesh of k-points may change the gradient by up to a quarter, or by 0.04 × 10²¹ V/m² where it is small.", "Where the asymmetry is near 1, Vzz's sign and axis say little."]}, "run_times": {"this_property": ["Our DFT code, r²SCAN single point with electric field gradients, 2 runs (8 atoms): 23 s (1,188 k-points) and 40 s (2,560 k-points) on 16 vCPUs (AMD EPYC)."]}}